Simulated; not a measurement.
{"formula": "Sr8In2Ga", "space_group": "C2/m", "property": "orbital make-up of the electronic states", "method": {"name": "r²SCAN, with Löwdin's projections of the states", "program": "our DFT code", "known_error": "In our tests on 61 crystals, our DFT code and VASP agreed within 0.05 eV on a centre and 1 point on a share nine times in ten, but another choice of orbitals often changes a share by 10 to 60% of itself, and typically moves a centre by 0.1 eV, or by 0.3 for an early metal's d and 0.7 for a metal's p."}, "notes": ["Our DFT code projects the states on free atoms' orbitals, made orthogonal by Löwdin's method, and our own script averages over energy, so counts and shares are approximate.", "A shell's centre is the mean energy of the middle 80% of its filled states, over all its element's atoms, and its marks are the means around their 10% and 90% points. Its count includes its share of the bonds, so a formally empty shell has one too.", "Energies are from the Fermi level, and states are counted down to −17 eV. A shell may have gaps between its marks, so its centre is a mean and needn't be a level. Weight in a distant band can pull a mark far out, and the centre too.", "Densities of states are of both spins, and are converged to about 5%, except beside narrow peaks and in dips. Those at the Fermi level are averaged over about 0.1 eV, so beside a steep edge they take in its tail.", "The rest of the states lies in shells that aren't named, such as most elements' outer s, or in no orbital, as between the atoms. Most metals' empty p shells aren't projected on, so their neighbours' counts and shares take in part of that weight.", "The empty d shell of Sr is projected on for the shares, and not for the counts.", "The d shell of Sr is wide enough to take in part of the neighbours' states, so its weight at the Fermi level can be too high.", "These states are calculated without spin–orbit coupling, which would split In 5p."], "caution": "The crystal's structure or ground state is in some doubt; see the notes after the results.", "values": {"filled_shells": {"In 5s": {"electrons_per_atom": 1.6, "centre_eV": -5.07, "lower_mark_eV": -5.4, "upper_mark_eV": -3.4}, "In 5p": {"electrons_per_atom": 3.8, "centre_eV": -0.9, "lower_mark_eV": -2.0, "upper_mark_eV": -0.3}, "Ga 4s": {"electrons_per_atom": 1.7, "centre_eV": -5.59, "lower_mark_eV": -5.9, "upper_mark_eV": -3.8}, "Ga 4p": {"electrons_per_atom": 3.6, "centre_eV": -0.92, "lower_mark_eV": -2.0, "upper_mark_eV": -0.3}}, "states_at_the_fermi_level_per_eV_per_atom": 0.28, "mean_states_per_eV_per_atom_in_ranges_from_the_fermi_level": {"−1.5 to 0 eV": 0.79, "−0.3 to 0 eV": 0.4, "0 to 0.3 eV": 0.34, "0 to 1.5 eV": 0.83}, "shares_at_the_fermi_level_percent": {"Sr 4d": 68, "In 5p": 12, "Ga 4p": 7, "In 5s": 1, "the rest": 12}, "states_at_the_fermi_level_per_eV_per_atom_of_its_element": {"Sr 4d": 0.26, "In 5s": 0.008, "In 5p": 0.18, "Ga 4s": 0.008, "Ga 4p": 0.22}}, "structure": {"cell": {"a": 20.335, "b": 5.795, "c": 7.976, "beta": 109.42}, "sites": [["Sr", "4i", 0.096, 0, 0.4343], ["Sr", "4i", 0.1618, 0, 0.9564], ["Sr", "4i", 0.2938, 0, 0.6968], ["Sr", "4i", 0.4734, 0, 0.2065], ["In", "4i", 0.3198, 0, 0.3004], ["Ga", "2a", 0, 0, 0]], "relaxed_in": "r²SCAN", "starting_structure": "a calculated one from the Alexandria database"}, "ground_state": {"method": "r²SCAN", "program": "our DFT code", "energy_above_hull_meV_per_atom": 4, "magnetic_order": "ferromagnetic", "kind_of_order_is_decided_in_this_method": false}, "notes_on_the_results": {"notes": ["Within 1.5 eV of the Fermi level the density of states, per eV and atom and averaged over about 0.1 eV, is highest (1.67) at −0.45 eV. It stays above half of that from −0.78 to −0.28 eV. Within 1.5 eV of the Fermi level it is lowest (0.28) at +0.05 eV.", "The remaining notes are on the crystal's structure and ground state.", "The magnetic order is undecided, since the lowest states are too close to rank with confidence. DFT often gives a metal weak moments that the real one lacks, so this one's may not be real."]}, "run_times": {"this_property": ["Our DFT code, r²SCAN single point with density of states, 2 runs (11 atoms, 245 k-points, 1,296-point k-mesh for the density of states, spin-polarised): 4.1 to 4.9 min each on 16 vCPUs (AMD EPYC).", "Of these, the runs added for the analysis of the shells (methods run: r²SCAN) used 78 vCPU-minutes.", "Of these, the runs added for the analysis of the Fermi level (methods run: r²SCAN) used 65 vCPU-minutes.", "A calculation may also rest on runs that weren't added for it."]}}